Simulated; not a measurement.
{"series": "A free film of a compound in the phase polar orthorhombic (Pca2₁) with (001) faces, 6 layers of cations thick, at its crystal's own lattice, with 2 × (F⁻ added on the polarisation's positive face and O replaced by F on its negative one) in the cell", "what_changes": "the compound", "about": "These values are gathered from the members' own records, and the series may have further members that aren't given here. A pair of members is compared in the methods that have both. The methods disagree on it if two put it in opposite orders, each by more than any stated margin, and it's otherwise too close to tell if one is within that margin. Signs are counted likewise. A percentage is null where the mean size is within the margin. Agreement between methods doesn't show that they're right.", "quantities": [{"quantity": "the film's energy over the compound's usual crystal, against free HF and H2O at 0 K, in meV per cation", "methods_and_checks": ["Single points, in VASP unless another code is named, on r²SCAN+rVV10 structures that the learned potential PET-MAD searched, at 0 K with static nuclei. One-shot HSE06 is HSE06's energy and levels on r²SCAN+rVV10's orbitals, without self-consistency. It hasn't been checked against measurements. A search with twice the effort, from another seed, found a lower form, by over 0.02 J/m², in 3 of 34 films with an ending or moved ions that keep their phase. The largest gain was 0.09 J/m², or 8% of their mean surface energy. The records give the forms so found, but a film with no such start may have missed as much."], "members": [{"member": "HfO2", "note": "It has left its phase, as it was cut, and its middle fits the monoclinic (P2₁/c) crystal.", "r²SCAN+rVV10": 50.6, "r²SCAN": 0.2, "PBEsol": 18.7, "LDA": 26.6, "one-shot HSE06": 1.8, "HSE06": 1.4}, {"member": "ZrO2", "note": "It has left its phase, as it was cut, and its middle fits the monoclinic (P2₁/c) crystal.", "r²SCAN+rVV10": 21.6, "r²SCAN": -26.0, "PBEsol": -4.7, "LDA": 5.7, "one-shot HSE06": -22.0, "HSE06": -22.3}, {"member": "Hf0.5Zr0.5O2", "note": "It has left its phase, as it was cut, and its middle fits the monoclinic (P2₁/c) crystal.", "r²SCAN+rVV10": 32.7, "r²SCAN": -16.7, "PBEsol": 3.9, "LDA": 13.4, "one-shot HSE06": -13.9, "HSE06": -14.4}], "agreement": {"margin": 3.0, "all methods": {"on_each_member's_sign": {"agree": 0, "disagree": 2, "too_close_to_tell": 1}, "on_each_pair's_order": {"agree": 3, "disagree": 0}}, "r²SCAN against r²SCAN+rVV10": {"on_each_member's_sign": {"agree": 0, "disagree": 2, "too_close_to_tell": 1}, "on_each_pair's_order": {"agree": 3, "disagree": 0}, "mean_difference": -49.1, "mean_absolute_difference_as_percent_of_the_mean_size": 140.5, "mean_absolute_difference_in_changes_between_members_as_percent_of_their_mean_size": 9.7}, "PBEsol against r²SCAN+rVV10": {"on_each_member's_sign": {"agree": 2, "disagree": 1}, "on_each_pair's_order": {"agree": 3, "disagree": 0}, "mean_difference": -29.0, "mean_absolute_difference_as_percent_of_the_mean_size": 82.9, "mean_absolute_difference_in_changes_between_members_as_percent_of_their_mean_size": 19.3}, "LDA against r²SCAN+rVV10": {"on_each_member's_sign": {"agree": 3, "disagree": 0}, "on_each_pair's_order": {"agree": 3, "disagree": 0}, "mean_difference": -19.7, "mean_absolute_difference_as_percent_of_the_mean_size": 56.4, "mean_absolute_difference_in_changes_between_members_as_percent_of_their_mean_size": 27.9}, "one-shot HSE06 against r²SCAN+rVV10": {"on_each_member's_sign": {"agree": 0, "disagree": 2, "too_close_to_tell": 1}, "on_each_pair's_order": {"agree": 3, "disagree": 0}, "mean_difference": -46.3, "mean_absolute_difference_as_percent_of_the_mean_size": 132.5, "mean_absolute_difference_in_changes_between_members_as_percent_of_their_mean_size": 17.9}, "HSE06 against r²SCAN+rVV10": {"on_each_member's_sign": {"agree": 0, "disagree": 2, "too_close_to_tell": 1}, "on_each_pair's_order": {"agree": 3, "disagree": 0}, "mean_difference": -46.7, "mean_absolute_difference_as_percent_of_the_mean_size": 133.7, "mean_absolute_difference_in_changes_between_members_as_percent_of_their_mean_size": 18.3}}}, {"quantity": "the film's gap, in eV", "methods_and_checks": ["Single points, in VASP unless another code is named, on r²SCAN+rVV10 structures that the learned potential PET-MAD searched, at 0 K with static nuclei. One-shot HSE06 is HSE06's energy and levels on r²SCAN+rVV10's orbitals, without self-consistency. The crystals' ionisation energies in HSE06, one-shot or self-consistent, against 9 from photoemission on oxides and GaN: 7% off on average (our mark is 10%), and 3 are too large in size; the changes between them are 71% off (mark 50%), and 24 of 27 go the right way. This missed our marks. A search with twice the effort, from another seed, found a lower form, by over 0.02 J/m², in 3 of 34 films with an ending or moved ions that keep their phase. The largest gain was 0.09 J/m², or 8% of their mean surface energy. The records give the forms so found, but a film with no such start may have missed as much. One-shot gaps are wider than self-consistent ones by 10% in TiO2, 32% in CeO2, and within 5% of them in our other compounds that had both."], "members": [{"member": "HfO2", "note": "It has left its phase, as it was cut, and its middle fits the monoclinic (P2₁/c) crystal.", "r²SCAN+rVV10": 4.54, "one-shot HSE06": 5.77, "HSE06": 5.65}, {"member": "ZrO2", "note": "It has left its phase, as it was cut, and its middle fits the monoclinic (P2₁/c) crystal.", "r²SCAN+rVV10": 4.15, "one-shot HSE06": 5.34, "HSE06": 5.24}, {"member": "Hf0.5Zr0.5O2", "note": "It has left its phase, as it was cut, and its middle fits the monoclinic (P2₁/c) crystal.", "r²SCAN+rVV10": 4.31, "one-shot HSE06": 5.52, "HSE06": 5.41}], "agreement": {"margin": 0.05, "all methods": {"on_each_member's_sign": {"agree": 3, "disagree": 0}, "on_each_pair's_order": {"agree": 3, "disagree": 0}}, "one-shot HSE06 against r²SCAN+rVV10": {"on_each_member's_sign": {"agree": 3, "disagree": 0}, "on_each_pair's_order": {"agree": 3, "disagree": 0}, "mean_difference": 1.21, "mean_absolute_difference_as_percent_of_the_mean_size": 27.9, "mean_absolute_difference_in_changes_between_members_as_percent_of_their_mean_size": 10.3}, "HSE06 against r²SCAN+rVV10": {"on_each_member's_sign": {"agree": 3, "disagree": 0}, "on_each_pair's_order": {"agree": 3, "disagree": 0}, "mean_difference": 1.1, "mean_absolute_difference_as_percent_of_the_mean_size": 25.4, "mean_absolute_difference_in_changes_between_members_as_percent_of_their_mean_size": 5.1}}}, {"quantity": "the vacuum's level beside the polarisation's negative face, over that beside its positive one, in eV", "methods_and_checks": ["Single points, in VASP unless another code is named, on r²SCAN+rVV10 structures that the learned potential PET-MAD searched, at 0 K with static nuclei. One-shot HSE06 is HSE06's energy and levels on r²SCAN+rVV10's orbitals, without self-consistency. It hasn't been checked against measurements. A search with twice the effort, from another seed, found a lower form, by over 0.02 J/m², in 3 of 34 films with an ending or moved ions that keep their phase. The largest gain was 0.09 J/m², or 8% of their mean surface energy. The records give the forms so found, but a film with no such start may have missed as much."], "members": [{"member": "HfO2", "note": "It has left its phase, as it was cut, and its middle fits the monoclinic (P2₁/c) crystal.", "r²SCAN+rVV10": 0.0, "r²SCAN": 0.0, "PBEsol": 0.0, "LDA": 0.0}, {"member": "ZrO2", "note": "It has left its phase, as it was cut, and its middle fits the monoclinic (P2₁/c) crystal.", "r²SCAN+rVV10": 0.0, "r²SCAN": 0.0, "PBEsol": 0.0, "LDA": 0.0}, {"member": "Hf0.5Zr0.5O2", "note": "It has left its phase, as it was cut, and its middle fits the monoclinic (P2₁/c) crystal.", "r²SCAN+rVV10": -0.01, "r²SCAN": -0.01, "PBEsol": -0.01, "LDA": -0.01}], "agreement": {"margin": 0.05, "all methods": {"on_each_member's_sign": {"agree": 0, "disagree": 0, "too_close_to_tell": 3}, "on_each_pair's_order": {"agree": 0, "disagree": 0, "too_close_to_tell": 3}}, "r²SCAN against r²SCAN+rVV10": {"on_each_member's_sign": {"agree": 0, "disagree": 0, "too_close_to_tell": 3}, "on_each_pair's_order": {"agree": 0, "disagree": 0, "too_close_to_tell": 3}, "mean_difference": 0.0, "mean_absolute_difference_as_percent_of_the_mean_size": null, "mean_absolute_difference_in_changes_between_members_as_percent_of_their_mean_size": null}, "PBEsol against r²SCAN+rVV10": {"on_each_member's_sign": {"agree": 0, "disagree": 0, "too_close_to_tell": 3}, "on_each_pair's_order": {"agree": 0, "disagree": 0, "too_close_to_tell": 3}, "mean_difference": 0.0, "mean_absolute_difference_as_percent_of_the_mean_size": null, "mean_absolute_difference_in_changes_between_members_as_percent_of_their_mean_size": null}, "LDA against r²SCAN+rVV10": {"on_each_member's_sign": {"agree": 0, "disagree": 0, "too_close_to_tell": 3}, "on_each_pair's_order": {"agree": 0, "disagree": 0, "too_close_to_tell": 3}, "mean_difference": 0.0, "mean_absolute_difference_as_percent_of_the_mean_size": null, "mean_absolute_difference_in_changes_between_members_as_percent_of_their_mean_size": null}}}]}